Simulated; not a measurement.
{"formula": "Sr5Ga6O14", "space_group": "P2_1/c", "property": "refractive index and optical absorption", "method": {"name": "r²SCAN by independent particles, moved to HSE06's gap, without excitons, local fields, phonons or spin–orbit coupling", "program": "dft", "known_error": "In our tests on 54 crystals with direct gaps over 1.2 eV, it missed the refractive index measured below the gap by 3% on average, while Abbe numbers were about a quarter too high, and absorption near the edge was often only half the measured."}, "notes": ["The remaining notes are on the crystal's structure and ground state.", "The measured crystal that matches it was made under high pressure, and may be only metastable at normal pressure.", "The gap in r²SCAN is typically 20 to 30% too narrow, by our tests."], "structure": {"cell": {"a": 8.155, "b": 8.191, "c": 10.895, "beta": 92.34}, "sites": [["Sr", "2a", 0, 0, 0], ["Sr", "4e", 0.1594, 0.09, 0.469], ["Sr", "4e", 0.4083, 0.7477, 0.0026], ["Ga", "4e", 0.1043, 0.7286, 0.7394], ["Ga", "4e", 0.2688, 0.0862, 0.753], ["Ga", "4e", 0.3867, 0.0597, 0.2122], ["O", "4e", 0.1015, 0.1816, 0.8378], ["O", "4e", 0.1058, 0.7208, 0.9056], ["O", "4e", 0.1631, 0.5774, 0.1618], ["O", "4e", 0.228, 0.5819, 0.6514], ["O", "4e", 0.3369, 0.2381, 0.6387], ["O", "4e", 0.4133, 0.0586, 0.3772], ["O", "4e", 0.4243, 0.0104, 0.8654]], "relaxed_in": "r²SCAN", "starting_structure": "a measured one from the Crystallography Open Database"}, "values": {"refractive_index_at_long_wavelengths": 1.76, "electronic_permittivity": 3.11, "refractive_index_at_589_nm": 1.79, "refractive_index_at_589_nm_by_polarisation": {"along b": 1.78, "nearly perpendicular to the bc plane": 1.78, "at 6° from c": 1.8}, "birefringence_at_long_wavelengths": 0.025, "birefringence_at_589_nm": 0.025, "abbe_number": 43, "onset_of_direct_absorption_at_1_per_μm_eV": 4.83, "onset_above_band_gap_eV": 0.07, "onset_of_direct_absorption_at_10_per_μm_eV": 5.66, "direct_absorption_at_589_nm_per_μm": 0, "efficiency_of_an_ideal_solar_cell_0.5_μm_thick_by_direct_absorption_percent": 0.0}, "ground_state": {"method": "r²SCAN", "program": "dft", "energy_above_hull_meV_per_atom": 4, "magnetic_order": "none"}, "notes_on_the_results": {"notes": ["Every transition is moved up by 1.06 eV, which makes the least direct gap 4.77 eV, as in HSE06. That is also its band gap.", "The transition across r²SCAN's least direct gap, at Γ, is allowed: its Kane energy 2|p|²/m is 1.11 eV, as a mean over polarisations. Another strong transition lies only 0.05 eV higher, and isn't counted.", "Some polarisation reaches 1 per μm at 4.79 eV, and at 5.12 eV all of them do, a spread of 0.33 eV. The first polarisation lies along b and the last perpendicular to the ab plane, 90° apart.", "The onsets share the error of HSE06's gap. In our tests on crystals other than halides to which it gave 4 to 6 eV, HSE06 missed 14 measured band gaps by 0.4 eV on average, nearly always too narrow, and 28 edges of absorption by as much, either way."]}, "run_times": {"this_property": ["HSE06 single point with band energies (50 atoms, 8 k-points, bands at 1 k-point): 3.4 min on 32 vCPUs (AMD EPYC).", "r²SCAN single point with independent-particle optics, 2 runs (50 atoms, 24 k-points): 30 s (1 k-point for the optics, 137 empty bands) and 13 min (203 empty bands) on 16 vCPUs (AMD EPYC).", "Together these used 5.5 vCPU-hours."]}}